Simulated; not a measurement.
{"property": "formation energy and charge levels of a defect in a 2D semiconductor or insulator", "host": "monolayer ZrNCl (β)", "formula": "ZrNCl", "defect": "O on a site of Cl", "symbol": "O_Cl", "series": ["Atoms on a site of Cl, in monolayer ZrNCl, with what is put in changing", "Monolayers with O on the site of an anion, with the host changing"], "method": "Plane-wave PAW DFT in our DFT code, on a free-standing monolayer that repeats only in its plane, with no symmetry and no vibrations. r²SCAN+rVV10 made 61 rough relaxations in a cell of 72 sites at one k-point, from different sites, remade bonds, random moves and net spins, and from the lowest neutral shapes among 120 relaxations in the learned potential PET-MAD and in another. r²SCAN+rVV10 relaxed the lowest few at each charge in the main cell of 162 sites at Γ, and HSE06, which has no dispersion here, relaxed the lowest few of those, and each charge's shape at the next. r²SCAN+rVV10 also tried HSE06's lowest. rev-vdW-DF2 relaxed only r²SCAN+rVV10's lowest, or failing that HSE06's. Each of these three functionals has its own lattice, which is held. Forces were brought under 0.025 eV/Å. The charges from −2 to +2 were tried. The screened hybrid is a single point on HSE06's structure. It is r²SCAN with a share of exact exchange that follows the sheet's calculated screening, from 16% at short range to 100% at long range. Spin–orbit coupling is only in the values that name it, which are single points with any moment along the normal. Each listed charge's lowest state in the main cell was tested by our DFT code's search for lower electronic states. A charged cell is corrected to a lone defect by our own form of the dielectric-slab correction (after Komsa and others, Phys. Rev. X 4, 031044), with r²SCAN+rVV10's static polarisabilities and the far atoms' potentials.", "lab_check_and_known_error": "This kind missed its lab check for levels, sites and ionisation energies, and passed it for the type of doping. The levels were measured by tunnelling in Mo and W dichalcogenides on substrates, while these sheets are free, and are themselves uncertain by 0.1 to 0.35 eV. With spin–orbit shifts added, HSE06's one-electron levels missed 21 measured depths by 0.30 eV on average (14% of the gap, against a mark of 10%), mostly by being shallower, and ordered 87% of clearly different pairs rightly. Its charge transition levels missed 12 by 0.29 eV (15%), the screened hybrid's by 0.27 (14%), and both ordered only 55% rightly. HSE06 had the measured type of doping in 24 of 26 cases, and the site, shape or spin in 10 of 14, some of them measured on thicker crystals, and two hosts' ionisation energies missed by 3% on average. Before doubtful measurements were set aside those were 25 of 29, 10 of 15 and, for three hosts, 6%. No formation energy was checked against a measurement. In r²SCAN+rVV10, and mostly in Mo and W dichalcogenides, a cell about twice as large moved formation energies and levels by 0.02 eV on average (under 1% of the mean energy or gap), though a shallow carrier's can move by 0.2. In that functional VASP repeated 49 formation energies to 0.02 eV on average (0.7% of their mean size), and 99 levels to under 0.01 eV (0.3% of the gap). In 59 cases from across this kind, a search with three times the starts found an HSE06 state that was over 0.1 eV lower (4% of a typical gap) at 10 of 195 charges, by up to 0.85 eV, though at none in a Mo or W dichalcogenide.", "definitions": "A defect counts as named while its guests stay near their sites and no other atom leaves its own by most of a bond. Other defects of the same atoms, such as swaps, weren't searched in full. Charge transition levels are thermodynamic, between the lowest shapes and spins found at each charge, and include the weakly screened energy of charging a sheet in vacuum. Of the band gaps, only the screened hybrid's and G₀W₀'s have that energy too, so a level just beyond another method's edge (a negative depth) can be inside a free sheet's gap. The screened hybrid's depths can be a few tenths of an eV too large, as its gap is mostly wider than G₀W₀'s and lacks spin–orbit coupling. A substrate or a dielectric would narrow the gap, and make donors and acceptors shallower. A carrier spreads over the cell if its mean weight on the outer half of the atoms is over 60% of that on all. A charge that is only such a carrier isn't counted, and a method that doesn't hold a charge has no value for its levels. A defect that is positive at mid-gap acts as a donor, and one that is negative as an acceptor, while a neutral one may still be a deep trap. There two charges are given where a level lies within 0.1 eV, and a neutral defect's spread carrier counts as given up. The screening length is 2π times the in-plane polarisability. One-electron levels are Kohn–Sham eigenvalues above that method's valence band, aligned by the far atoms with no charge correction. They're among the ten bands on either side of the last filled one, less those that spread over the cell. Without spin or spin–orbit coupling each holds two electrons. HSE06's solid reservoirs have r²SCAN+rVV10's cells, which are scaled to its own minimum unless they hold layers, chains or molecules. In a limit that is rich in one of the host's elements, the monolayer sets the other's, and no further compound is considered. A method in which the monolayer is unstable against its elements has no such limits. Heights count from the bent sheet, and nearest atoms are in Å from the defect's middle, with z along the normal. Moments are Hirshfeld's. A small v is a vacancy.", "notes": ["At the charge -2, r²SCAN+rVV10 didn't hold a further electron at the defect.", "In HSE06 the charge +2 is stable over less than 0.15 eV, which is within the method's error."], "host_values": {"lattice_constants_Å": {"HSE06": [3.604], "r²SCAN+rVV10": [3.604], "rev-vdW-DF2": [3.609]}, "bonds_in_HSE06_Å": {"Zr–N": [2.13, 2.15], "Zr–Cl": [2.75]}, "band_gap_eV": {"HSE06": 2.89, "screened hybrid": 3.88, "r²SCAN+rVV10": 2.19, "rev-vdW-DF2": 1.91, "r²SCAN+rVV10 with spin–orbit coupling": 2.19, "G₀W₀ from r²SCAN, on HSE06's structure": 3.54}, "valence_band_from_the_vacuum_eV": {"HSE06": -7.43, "screened hybrid": -7.97, "r²SCAN+rVV10": -6.95, "rev-vdW-DF2": -6.88, "r²SCAN+rVV10 with spin–orbit coupling": -6.95}, "static_screening_length_in_r²SCAN+rVV10_Å": 63.2, "carriers_trapped_by_the_perfect_sheet": {"about": "In the same cells and methods, the sheet with no defect was searched for a pair of holes or of electrons that traps itself, from joined atoms and broken bonds, and in HSE06 for a single carrier, from a few distortions. A positive depth means that they are lower trapped than in the band, and a negative one that the state is metastable. No barrier to trapping was calculated, and none of this was checked against a measurement.", "states": [{"carriers": "two holes", "structure_in_HSE06": "Of the host's atoms, these have drawn together: N–N from 2.69 to 1.55 Å.", "transition": "(+2/0)", "above_the_valence_band_eV": {"HSE06": -0.13, "screened hybrid": 0.3, "r²SCAN+rVV10": -0.67}}]}, "formation_energy_eV_per_formula_unit": {"HSE06": -5.98, "r²SCAN+rVV10": -6.49, "rev-vdW-DF2": -5.94}}, "formation_energy_when_neutral_eV": {"caution": "Some of these results are doubtful; see the notes after them.", "from O₂ gas and Cl₂ gas": {"HSE06": 1.27, "r²SCAN+rVV10": 0.93, "rev-vdW-DF2": 0.64}, "notes_on_the_results": {"caution": ["In r²SCAN+rVV10 and rev-vdW-DF2 a carrier spreads over the cell, unlike in HSE06."]}}, "charge_with_the_Fermi_level_at_mid_gap": {"HSE06": "-1", "screened hybrid": "-1", "r²SCAN+rVV10": "-1", "rev-vdW-DF2": "-1"}, "charges_stable_within_the_gap": {"HSE06": [2, 1, -1], "screened hybrid": [2, 1, -1]}, "charge_transition_levels": [{"transition": "(+2/+1)", "from_the_vacuum_eV": {"HSE06": -7.34, "screened hybrid": -7.38, "r²SCAN+rVV10": -7.39, "rev-vdW-DF2": -7.51, "r²SCAN+rVV10 with spin–orbit coupling": -7.39}, "above_the_valence_band_eV": {"HSE06": 0.09, "screened hybrid": 0.58, "r²SCAN+rVV10": -0.44, "rev-vdW-DF2": -0.63, "r²SCAN+rVV10 with spin–orbit coupling": -0.45}, "below_the_conduction_band_eV": {"HSE06": 2.8, "screened hybrid": 3.3, "r²SCAN+rVV10": 2.63, "rev-vdW-DF2": 2.54, "r²SCAN+rVV10 with spin–orbit coupling": 2.64}}, {"transition": "(+1/0)", "caution": "Some of these results are doubtful; see the notes after them.", "from_the_vacuum_eV": {"HSE06": -6.09, "screened hybrid": -6.29, "r²SCAN+rVV10": -6.63, "rev-vdW-DF2": -6.75, "r²SCAN+rVV10 with spin–orbit coupling": -6.63}, "above_the_valence_band_eV": {"HSE06": 1.34, "screened hybrid": 1.67, "r²SCAN+rVV10": 0.32, "rev-vdW-DF2": 0.13, "r²SCAN+rVV10 with spin–orbit coupling": 0.32}, "below_the_conduction_band_eV": {"HSE06": 1.55, "screened hybrid": 2.21, "r²SCAN+rVV10": 1.88, "rev-vdW-DF2": 1.79, "r²SCAN+rVV10 with spin–orbit coupling": 1.88}, "notes_on_the_results": {"caution": ["In r²SCAN+rVV10, rev-vdW-DF2 and r²SCAN+rVV10 with spin–orbit coupling a carrier spreads over the cell, unlike in HSE06. In HSE06 the charge 0 is never the lowest (negative U)."]}}, {"transition": "(0/-1)", "caution": "Some of these results are doubtful; see the notes after them.", "from_the_vacuum_eV": {"HSE06": -7.04, "screened hybrid": -7.06, "r²SCAN+rVV10": -6.64, "rev-vdW-DF2": -6.58, "r²SCAN+rVV10 with spin–orbit coupling": -6.64}, "above_the_valence_band_eV": {"HSE06": 0.39, "screened hybrid": 0.91, "r²SCAN+rVV10": 0.3, "rev-vdW-DF2": 0.3, "r²SCAN+rVV10 with spin–orbit coupling": 0.3}, "below_the_conduction_band_eV": {"HSE06": 2.5, "screened hybrid": 2.97, "r²SCAN+rVV10": 1.89, "rev-vdW-DF2": 1.61, "r²SCAN+rVV10 with spin–orbit coupling": 1.89}, "notes_on_the_results": {"caution": ["In r²SCAN+rVV10, rev-vdW-DF2 and r²SCAN+rVV10 with spin–orbit coupling a carrier spreads over the cell, unlike in HSE06. In HSE06 the charge 0 is never the lowest (negative U)."]}}, {"transition": "(+1/-1)", "from_the_vacuum_eV": {"HSE06": -6.57, "screened hybrid": -6.67, "r²SCAN+rVV10": -6.64, "rev-vdW-DF2": -6.67, "r²SCAN+rVV10 with spin–orbit coupling": -6.64}, "above_the_valence_band_eV": {"HSE06": 0.86, "screened hybrid": 1.29, "r²SCAN+rVV10": 0.31, "rev-vdW-DF2": 0.21, "r²SCAN+rVV10 with spin–orbit coupling": 0.31}, "below_the_conduction_band_eV": {"HSE06": 2.03, "screened hybrid": 2.59, "r²SCAN+rVV10": 1.88, "rev-vdW-DF2": 1.7, "r²SCAN+rVV10 with spin–orbit coupling": 1.88}}], "agreement_of_the_methods": "HSE06, r²SCAN+rVV10 and rev-vdW-DF2 agree on the sign of the formation energy from the elements, and span 0.63 eV, or 50% of the largest. HSE06, screened hybrid, r²SCAN+rVV10 and rev-vdW-DF2 agree on its charge at mid-gap. From the vacuum, the 4 functionals' (+2/+1) levels span 0.17 eV, or 6% of HSE06's gap. From the vacuum, the 4 functionals' (+1/0) levels span 0.66 eV, or 23% of HSE06's gap. From the vacuum, the 4 functionals' (0/-1) levels span 0.48 eV, or 17% of HSE06's gap. From the vacuum, the 4 functionals' (+1/-1) levels span 0.10 eV, or 3% of HSE06's gap.", "states": [{"charge": 2, "method": "HSE06", "net_spin_μB": 1, "structure": "One O lies 1.16 Å inwards and 0.41 Å sideways from a site of Cl, with 3 Zr at 2.01 (×2) and 2.48 Å. From it, that site's other neighbours are 3 N at 2.69 (×2) and 2.90 Å. Of the host's atoms, these have drawn together: N–N from 2.69 to 1.35 Å. Of the host's atoms, these have drawn apart: N–Zr from 2.13 to 2.81 Å and N–Zr from 2.13 to 2.82 Å.", "largest_moments_μB": ["N 0.43", "N 0.30"], "Bader_charges_e": ["O -1.32"], "one_electron_levels_in_the_gap_eV": {"HSE06": ["1.87: down, empty, 70% on N, 23% on Zr, 6% on Cl"], "r²SCAN+rVV10 with spin–orbit coupling": ["0.88: empty"]}, "charge_correction_eV": 3.44, "nearest_atoms": ["O 0.00 0.00 1.91", "Zr 1.33 1.34 1.24", "Zr -0.50 -1.83 1.24", "Zr -2.07 1.19 1.23", "N -0.36 2.41 0.77", "N -2.27 -0.89 0.77", "N 2.07 -1.19 0.26", "Cl 1.40 -2.79 3.06", "Cl 3.11 0.18 3.06", "N -0.37 -1.80 -0.90", "N 1.38 1.22 -0.90", "Cl -2.10 3.27 3.06", "Cl -3.89 0.18 3.06", "Cl 1.42 3.29 3.05", "Cl -2.15 -2.87 3.05", "N -2.12 1.22 -0.89", "Zr 1.27 -0.73 -1.67", "Zr 3.48 -2.01 1.62", "Zr -0.39 2.37 -1.37", "Zr -2.24 -0.85 -1.37", "N 3.25 2.28 0.81", "N -0.35 -3.96 0.81", "N 2.94 -1.70 -0.64"]}, {"charge": 1, "method": "HSE06", "net_spin_μB": 0, "structure": "One O lies 1.09 Å inwards and 0.33 Å sideways from a site of Cl, with 3 Zr at 2.03 (×2) and 2.35 Å. From it, that site's other neighbours are 3 N at 2.65 (×2) and 2.80 Å. Of the host's atoms, these have drawn together: N–N from 2.69 to 1.53 Å.", "Bader_charges_e": ["O -1.33"], "one_electron_levels_in_the_gap_eV": {"HSE06": [], "r²SCAN+rVV10 with spin–orbit coupling": []}, "charge_correction_eV": 0.87, "nearest_atoms": ["O 0.00 0.00 1.94", "Zr -0.30 -1.86 1.17", "Zr 1.46 1.19 1.16", "Zr -1.94 1.12 1.21", "N -0.25 2.33 0.72", "N -2.15 -0.95 0.72", "N 2.02 -1.16 0.39", "Cl 3.18 0.17 3.11", "Cl 1.44 -2.84 3.11", "N 1.47 1.18 -0.97", "N -0.29 -1.86 -0.97", "Cl -2.00 3.21 3.03", "Cl -3.78 0.13 3.03", "Cl 1.49 3.22 3.01", "Cl -2.04 -2.90 3.01", "N -2.04 1.17 -0.92", "Zr 1.39 -0.80 -1.66", "Zr 3.45 -1.99 1.61", "Zr -0.30 2.31 -1.40", "Zr -2.15 -0.90 -1.40", "N 3.32 2.24 0.79", "N -0.28 -3.99 0.79"]}, {"charge": 0, "method": "HSE06", "net_spin_μB": 1, "structure": "One O lies 0.87 Å inwards from a site of Cl, with 3 Zr at 2.10 and 2.13 (×2) Å. From it, that site's other neighbours are 3 N at 2.61 Å.", "largest_moments_μB": ["N 0.49", "N 0.08", "N 0.08", "N 0.07"], "Bader_charges_e": ["O -1.33"], "one_electron_levels_in_the_gap_eV": {"HSE06": ["0.89: down, empty, 68% on N, 16% on Cl, 16% on Zr"], "r²SCAN+rVV10 with spin–orbit coupling": []}, "nearest_atoms": ["O 0.00 0.00 2.21", "Zr 0.00 -1.91 1.34", "Zr -1.67 0.97 1.31", "Zr 1.67 0.97 1.31", "N 0.00 2.18 0.77", "N 1.88 -1.11 0.78", "N -1.88 -1.11 0.78", "Cl 3.55 -0.04 3.09", "Cl -3.55 -0.04 3.09", "Cl -1.76 3.09 3.08", "Cl 1.76 3.09 3.08", "Cl 1.77 -3.10 3.10", "Cl -1.77 -3.10 3.10", "N -1.76 1.00 -0.87", "N 1.76 1.00 -0.87", "N 0.00 -2.12 -0.85", "Zr 0.00 2.09 -1.34", "Zr 1.82 -1.06 -1.33", "Zr -1.82 -1.06 -1.33"], "next_states_found": [{"higher_by_eV": {"HSE06": 0.03}, "net_spin_μB": 1, "structure": "One O lies 0.88 Å inwards from a site of Cl, with 3 Zr at 2.12 Å. From it, that site's other neighbours are 3 N at 2.61 Å."}, {"higher_by_eV": {"HSE06": 1.2}, "net_spin_μB": 1, "structure": "One O lies 1.08 Å inwards and 0.32 Å sideways from a site of Cl, with 3 Zr at 2.04 (×2) and 2.34 Å. From it, that site's other neighbours are 3 N at 2.65 (×2) and 2.79 Å. Of the host's atoms, these have drawn together: N–N from 2.69 to 1.53 Å."}]}, {"charge": -1, "method": "HSE06", "net_spin_μB": 0, "structure": "One O lies 0.88 Å inwards from a site of Cl, with 3 Zr at 2.13 Å. From it, that site's other neighbours are 3 N at 2.61 Å.", "Bader_charges_e": ["O -1.33"], "one_electron_levels_in_the_gap_eV": {"HSE06": [], "r²SCAN+rVV10 with spin–orbit coupling": []}, "charge_correction_eV": 0.86, "nearest_atoms": ["O 0.00 0.00 2.20", "Zr 0.00 -1.93 1.30", "Zr -1.67 0.96 1.30", "Zr 1.67 0.96 1.30", "N 1.89 -1.09 0.77", "N 0.00 2.19 0.77", "N -1.89 -1.09 0.77", "Cl -1.76 3.09 3.09", "Cl 1.80 -3.08 3.09", "Cl 3.56 -0.02 3.09", "Cl 1.76 3.09 3.09", "Cl -1.80 -3.08 3.09", "Cl -3.56 -0.02 3.09", "N 1.76 1.02 -0.87", "N 0.00 -2.04 -0.87", "N -1.76 1.02 -0.87", "Zr 1.82 -1.05 -1.34", "Zr 0.00 2.10 -1.34", "Zr -1.82 -1.05 -1.34"]}], "lowest_neutral_shapes_of_the_search": [{"method": "r²SCAN+rVV10, roughly, in the small cell", "above_the_lowest_eV": 0.0, "net_spin_μB": 1, "structure": "One O lies 0.86 Å inwards from a site of Cl, with 3 Zr at 2.12 and 2.14 (×2) Å. From it, that site's other neighbours are 3 N at 2.62 Å."}, {"method": "r²SCAN+rVV10, roughly, in the small cell", "above_the_lowest_eV": 2.34, "net_spin_μB": 1, "structure": "One O lies 0.95 Å inwards and 1.07 Å sideways from a site of Cl, with 1 N at 1.51 Å and 2 Zr at 2.12 Å. From it, that site's other neighbours are 2 N at 3.03 and 3.06 Å and 1 Zr at 3.33 Å."}], "run_times": ["r²SCAN+rVV10 single point in our DFT code (72 atoms): 18 s on 4 vCPUs (AMD EPYC).", "r²SCAN+rVV10 rough relaxations of the search, up to eight in turn, in our DFT code, 15 runs (72 atoms): 39 to 1,173 s each on 4 vCPUs (AMD EPYC, Intel Xeon).", "relaxations with a learned potential, and not DFT (72 atoms): 10 s on one shared H100.", "relaxations with the learned potential PET-MAD, and not DFT (72 atoms): 106 s on 16 vCPUs (Intel Xeon).", "r²SCAN+rVV10 single point in our DFT code, 6 runs (162 atoms): 46 to 229 s each on 16 vCPUs (AMD EPYC, Intel Xeon).", "r²SCAN+rVV10 relaxation in our DFT code, 9 runs (162 atoms): 65 to 551 s each on 16 vCPUs (AMD EPYC, Intel Xeon).", "HSE06 single point in our DFT code (162 atoms): 19 s on one H200.", "HSE06 relaxation in our DFT code, 2 runs (162 atoms): 17 to 27 s each on one H100.", "HSE06 relaxation in our DFT code, 7 runs (162 atoms): 13 to 36 s each on one H200.", "HSE06 relaxation in our DFT code (162 atoms): 1,412 s on 16 vCPUs (Intel Xeon).", "HSE06 search for a lower electronic state in our DFT code (162 atoms): 1,979 s on 32 vCPUs (Intel Xeon).", "r²SCAN+rVV10 search for a lower electronic state in our DFT code, 4 runs (162 atoms): 175 to 338 s each on 16 vCPUs (AMD EPYC, Intel Xeon).", "screened hybrid single point in our DFT code (162 atoms): 34 s on one H200.", "screened hybrid single point with a search for a lower electronic state in our DFT code (162 atoms): 4,185 s on 32 vCPUs (Intel Xeon).", "rev-vdW-DF2 single point in our DFT code (162 atoms): 36 s on 16 vCPUs (AMD EPYC).", "rev-vdW-DF2 relaxation with a search for a lower electronic state in our DFT code, 4 runs (162 atoms): 81 to 381 s each on 16 vCPUs (AMD EPYC, Intel Xeon, Intel Xeon 6975P-C).", "r²SCAN+rVV10 spin–orbit single point in our DFT code (162 atoms): 17 s on one H200.", "r²SCAN+rVV10 spin–orbit single point with a search for a lower electronic state in our DFT code, 4 runs (162 atoms): 332 to 1,133 s each on 32 vCPUs (AMD EPYC, AMD EPYC 9755).", "HSE06 search for a lower electronic state in our DFT code, 2 runs (162 atoms): 51 to 55 s each on one H200.", "screened hybrid single point with a search for a lower electronic state in our DFT code, 2 runs (162 atoms): 1,604 to 1,621 s each on 16 vCPUs (AMD EPYC).", "HSE06 search for a lower electronic state in our DFT code (162 atoms): 1,393 s on 16 vCPUs (AMD EPYC).", "screened hybrid single point with a search for a lower electronic state in our DFT code, in which at least one calculation stopped for want of memory (162 atoms): 1,213 s on 16 vCPUs (AMD EPYC).", "screened hybrid single point with a search for a lower electronic state in our DFT code (162 atoms): 2,000 s on 60 vCPUs (AMD EPYC)."]}